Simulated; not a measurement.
{"material": "amorphous Y₅₃Hf₄₇ oxide", "family": "amorphous high-κ oxides", "design": {"base": "Y", "second": "Hf", "second_percent": 47, "third": null, "third_percent": 0, "fourth": null, "fourth_percent": 0, "nitrogen": 0}, "nominal_atomic_percent": {"Hf": 17.18, "O": 63.44, "Y": 19.38}, "method": "One cell of this glass, which learned potentials quenched from the melt and DFT then relaxed. One cell's values scatter about the glass's. Springs kept the hot anions from pairing. So fast a quench leaves more disorder than a real glass has, and the composition may really crystallise or unmix. VASP then calculated the cells in r²SCAN+rVV10 at one k-point, without spin. A cell counts as relaxed if no force is over 0.15 eV/Å. A learned potential proposes how the ions follow a strain or a field, and directions in which it slides are pinned. That can leave one cell's modulus a fifth too high. The moduli are Voigt's averages, an upper bound. Neighbours are counted within 1.32 times the cation's usual distance to its three nearest anions, and their means are over the cations. The mean bond length averages each kind of bond's median. The formation energy is from the elements' crystals and molecules, whose runs had their own cutoff and k-meshes, with no correction. The electrons' responses are plain r²SCAN's. The spectrum is of independent electrons on a finer mesh, with the empty bands raised by HSE06's shift. Tauc's line is fitted where α is 30,000 to 200,000 per cm, and no gap is given where it ends well below the cells' lowest transitions. The index is at 633 nm, from ε∞ in a finite field, with that spectrum's dispersion.", "check_against_measurements": {"summary": "Against measurements on dense films and bulk glasses of oxides and oxynitrides, this method's mean error, and its root-mean-square error in a change, were: density 1% low and 5% (45 cases); Young's modulus 18% low and 21% (29 cases); index 1% high and 3% (34 cases); dielectric constant κ 3% low and 37% (76 cases); Tauc gap 13% low and 23% (31 cases, and 1 with no value). Over amorphous materials of all sorts, they were 1% high and 2% for 50 bond lengths, and 1% high and 13% for 53 coordination numbers. No formation energy or thermal conductivity was compared.", "properties": {"density": {"bar": "met", "least_change_taken_as_resolved": "12%"}, "Young's modulus": {"bar": "missed, with an error in a change of 21% (23% among films), against a bar of 11% and 64% for predicting no change", "least_change_taken_as_resolved": "26%"}, "refractive index": {"bar": "missed, with an error in a change of 4.1% among films, against a bar of 3.5% and 19% for predicting no change", "least_change_taken_as_resolved": "7%"}, "dielectric constant κ": {"bar": "missed, with an error in a change of 37% (45% among films), against a bar of 15% and 90% for predicting no change", "least_change_taken_as_resolved": "57%"}, "Tauc gap": {"bar": "missed, with an error in a change of 23%, against a bar of 9% and 39% for predicting no change", "least_change_taken_as_resolved": "26%"}, "mean bond length": {"bar": "missed, with an error in a change of 2.7% among films, against a bar of 2% and 22% for predicting no change", "least_change_taken_as_resolved": "4%"}, "mean coordination number": {"bar": "missed, with an error in a change of 13% (15% among films), against a bar of 10% and 69% for predicting no change", "least_change_taken_as_resolved": "17%"}}}, "atoms_in_the_cell": {"Hf": 17, "O": 64, "Y": 20}, "density_g_per_cm3": 7.028, "youngs_modulus_gpa": 113.418, "mean_coordination": 6.324, "mean_bond_length_angstrom": 2.21, "formation_energy_ev_per_atom": -3.779, "static_dielectric_constant": 18.679, "refractive_index": 2.02, "tauc_gap_ev": 5.387, "bulk_modulus_gpa": 104.568, "shear_modulus_gpa": 42.986, "electronic_dielectric_constant": 3.963, "hse06_gap_between_levels_at_gamma_ev": 5.262, "failures": [], "structure_from_the_learned_potential": {"cubic_cell_side_angstrom": 11.193, "positions_angstrom": {"Hf": [[6.272, 6.959, 2.451], [5.804, 3.453, 3.496], [11.155, 5.661, 9.278], [5.523, 0.917, 5.408], [7.278, 0.545, 11.033], [11.001, 10.885, 4.195], [9.308, 8.001, 3.732], [0.894, 8.075, 0.976], [3.081, 8.572, 3.809], [1.728, 5.194, 6.751], [5.978, 10.641, 2.568], [7.931, 4.897, 5.416], [8.847, 8.983, 9.775], [2.463, 2.676, 3.924], [4.102, 2.272, 0.432], [5.788, 10.678, 8.366], [9.839, 5.701, 0.944]], "O": [[7.488, 3.374, 2.424], [10.141, 9.616, 2.807], [0.964, 6.6, 5.511], [1.499, 9.687, 4.528], [3.168, 4.482, 7.95], [1.498, 4.19, 2.689], [9.627, 3.639, 4.749], [1.418, 6.703, 8.251], [9.058, 10.992, 10.343], [10.249, 8.704, 11.174], [7.964, 6.122, 1.478], [4.345, 9.837, 9.624], [0.468, 3.784, 10.126], [9.718, 1.444, 7.901], [6.877, 0.883, 6.906], [9.73, 9.07, 5.33], [3.838, 8.524, 5.669], [6.358, 1.145, 9.325], [6.109, 10.329, 4.59], [5.751, 1.378, 3.404], [5.22, 6.214, 0.716], [7.351, 8.072, 3.796], [3.641, 1.598, 5.179], [6.271, 3.065, 5.495], [5.174, 3.649, 1.448], [1.08, 1.295, 4.626], [9.338, 6.254, 4.798], [3.944, 9.971, 2.64], [2.813, 1.927, 2.061], [6.942, 9.397, 7.316], [4.535, 7.097, 3.394], [7.045, 6.391, 6.465], [4.449, 2.843, 9.672], [6.145, 8.816, 1.538], [10.879, 1.16, 2.402], [11.11, 1.293, 10.629], [1.453, 1.463, 7.644], [9.279, 5.002, 10.226], [1.184, 10.041, 1.202], [11.088, 11.025, 6.295], [2.472, 8.296, 10.907], [4.699, 7.05, 8.992], [2.607, 1.171, 10.731], [6.42, 4.595, 9.492], [8.033, 2.418, 10.993], [2.872, 4.076, 0.167], [10.197, 3.983, 1.752], [0.37, 6.332, 11.145], [4.425, 11.105, 6.959], [9.793, 9.603, 8.14], [1.505, 9.629, 7.835], [2.079, 7.331, 2.456], [9.889, 6.964, 8.367], [7.633, 7.423, 10.06], [9.325, 0.815, 4.748], [3.913, 4.135, 3.786], [10.583, 6.902, 2.426], [7.819, 0.122, 1.786], [5.262, 0.49, 0.759], [6.615, 5.336, 3.889], [1.348, 3.831, 5.322], [6.927, 9.886, 10.057], [8.159, 4.058, 7.341], [0.182, 4.325, 7.645]], "Y": [[6.012, 8.232, 5.686], [10.33, 10.851, 0.938], [10.9, 2.303, 6.19], [3.302, 5.384, 2.058], [2.962, 8.312, 8.743], [3.178, 10.424, 0.454], [2.301, 11.136, 6.187], [2.24, 2.758, 9.122], [0.92, 2.74, 0.984], [4.308, 5.102, 9.822], [7.832, 5.981, 8.471], [11.168, 5.182, 3.993], [9.723, 2.727, 9.67], [7.056, 4.301, 0.465], [8.734, 10.846, 6.567], [0.077, 0.013, 8.683], [6.361, 2.891, 7.968], [9.089, 2.216, 3.055], [5.689, 8.136, 10.637], [11.173, 8.254, 6.854]]}}, "structure_relaxed_by_dft": {"cubic_cell_side_angstrom": 11.131, "positions_angstrom": {"Hf": [[6.344, 6.956, 2.395], [5.805, 3.416, 3.571], [0.065, 5.723, 9.263], [5.216, 0.515, 5.313], [7.26, 0.476, 10.872], [11.037, 10.863, 4.226], [9.378, 7.972, 3.702], [0.965, 8.037, 1.02], [3.225, 8.67, 3.817], [1.776, 5.329, 6.697], [5.754, 10.565, 2.362], [7.926, 4.82, 5.402], [8.778, 8.709, 9.793], [2.45, 2.758, 3.953], [4.053, 2.297, 0.463], [5.796, 10.51, 8.229], [9.84, 5.799, 0.932]], "O": [[7.473, 3.323, 2.497], [10.606, 9.426, 2.76], [0.838, 6.675, 5.524], [1.751, 9.868, 4.6], [3.187, 4.551, 7.913], [1.521, 4.205, 2.704], [9.621, 3.65, 4.732], [1.455, 6.81, 8.19], [9.03, 10.718, 10.33], [9.89, 8.223, 0.245], [7.974, 6.07, 1.502], [4.266, 9.76, 9.439], [0.511, 3.836, 10.091], [9.534, 1.411, 7.923], [6.64, 0.787, 6.645], [9.777, 9.123, 5.237], [3.719, 7.995, 5.832], [6.429, 1.062, 9.096], [5.242, 9.875, 4.317], [5.753, 1.255, 3.495], [5.25, 6.129, 0.749], [7.413, 8.149, 3.715], [3.619, 1.675, 5.329], [6.444, 3.287, 5.51], [5.196, 3.568, 1.502], [1.029, 1.435, 4.727], [9.277, 6.281, 4.761], [3.728, 9.96, 2.246], [2.823, 1.954, 2.132], [6.839, 9.298, 7.001], [4.627, 7.17, 3.408], [7.035, 6.254, 6.494], [4.452, 2.784, 9.633], [6.134, 8.778, 1.467], [10.912, 1.067, 2.452], [10.795, 1.397, 10.73], [1.244, 1.568, 7.782], [9.3, 5.054, 10.174], [0.888, 9.928, 0.218], [11.019, 10.97, 6.338], [2.779, 8.091, 0.111], [4.686, 7.008, 8.848], [2.432, 1.328, 10.715], [6.446, 4.482, 9.429], [7.955, 2.36, 10.91], [2.927, 4.123, 0.189], [10.146, 4.004, 1.705], [0.557, 6.326, 0.006], [4.224, 10.631, 6.891], [9.66, 9.567, 8.149], [1.471, 9.665, 7.957], [2.091, 7.455, 2.666], [9.823, 7.067, 8.517], [7.4, 7.298, 10.03], [9.288, 0.795, 4.702], [3.936, 4.169, 3.802], [10.651, 6.814, 2.477], [7.728, 0.031, 1.707], [5.228, 0.499, 0.614], [6.599, 5.374, 3.849], [1.373, 3.92, 5.34], [6.842, 9.748, 9.87], [8.319, 3.983, 7.354], [0.225, 4.445, 7.623]], "Y": [[5.94, 7.866, 5.528], [10.16, 10.736, 1.026], [10.766, 2.404, 6.28], [3.312, 5.479, 2.063], [3.219, 8.349, 7.984], [3.032, 10.335, 0.13], [2.129, 0.138, 6.367], [2.249, 2.875, 9.082], [0.907, 2.73, 0.978], [4.356, 5.09, 9.759], [7.819, 5.896, 8.483], [0.003, 5.206, 4.003], [9.642, 2.844, 9.609], [7.054, 4.244, 0.52], [8.708, 10.804, 6.54], [11.095, 0.007, 8.912], [6.428, 2.842, 7.81], [9.142, 2.248, 3.05], [5.423, 8.1, 10.587], [11.084, 8.319, 6.927]]}}, "run_times": ["melt and quench on the learned potential PET-MAD-S 1.6 (with VASP's single points, to correct its pressure), 6 runs (96 to 104 atoms): 7,517 to 14,075 s each on 4 vCPUs (AMD EPYC).", "r²SCAN+rVV10 relaxation in VASP, 6 runs (96 to 104 atoms): 534 to 1,847 s each on 16 vCPUs (AMD EPYC).", "r²SCAN response to a field in VASP, 4 runs (101 to 104 atoms): 2,199 to 3,174 s each on 16 vCPUs (AMD EPYC).", "r²SCAN+rVV10 force constants in VASP, 4 runs (101 to 104 atoms): 855 to 1,377 s each on 16 vCPUs (AMD EPYC).", "r²SCAN+rVV10 elastic constants in VASP, 6 runs (96 to 104 atoms): 1,098 to 2,116 s each on 16 vCPUs (AMD EPYC, Intel Xeon).", "HSE06 levels in VASP, 4 runs (101 to 104 atoms): 372 to 574 s each on 16 vCPUs (AMD EPYC).", "r²SCAN optical spectrum in VASP, 4 runs (101 to 104 atoms): 702 to 1,374 s each on 16 vCPUs (AMD EPYC, Intel Xeon)."]}